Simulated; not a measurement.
{"molecule": "OsH", "what": "How osmium monohydride ionises, takes up an electron and breaks into ions, in the gas", "formula": "HOs", "about": "Each species is calculated as one molecule in vacuum, in its lowest form found. Molecules are chosen to fill series, and some have never been made.", "series": ["The ions of MH, in the gas", "The ions of OsX, in the gas", "The ions of OsHₙ, in the gas", "Ions by the loss of H from MH, in the gas", "Ions by the loss of X from OsX, in the gas", "Ions by the loss of H from OsHₙ, in the gas"], "method": {"program": "PySCF 2.15.1, with density fitting. Our own code converges most of its orbitals, by direct minimisation, moves the atoms, and does some of its sums in a faster order.", "structures": "Relaxed in ωB97X-D3(BJ) and def2-TZVP (def2-SVP on C and H past 12 atoms), with core potentials beyond Kr, and with diffuse s and p functions for an anion. Differences of its forces gave the harmonic vibrations. Hirshfeld's charges and spins rest on spherical, spin-restricted Hartree–Fock atoms in their ground configurations, with fractional fillings.", "search": "A neutral's shapes, conformers and spins were searched with the learned potential OrbMol-v2, and then with DFT. Each ion was relaxed in its likely spins, first in def2-SVP, from the neutral's structure, from forms that the potential proposed and, with up to 8 atoms, from stretched and bent ones. It's the lowest form that any start reached, even if its bonds changed. Other isomers weren't searched for, and may lie lower.", "energies": "Differences of single points on those structures, with all electrons and scalar relativity (X2C), in x2c-TZVPPall with diffuse s, p and d functions (on H, x2c-TZVPall with a diffuse s). Each electronic state is the lowest found in ωB97X-D3(BJ), and the other methods start from it. Open shells are unrestricted, and so is a singlet where that was found to lower it. The main method is ωB97M-V, whose VV10 term is added after convergence, and B2GP-PLYP is a double hybrid. Each species has the spin that is lowest in ωB97M-V, unless all three other functionals put another lower. PBE0, and r²SCAN more so, tend to spread a hole or an extra electron too widely, which makes such ions too stable. An anion counts only if it holds its electron, in ωB97M-V and at its own structure, since the energy of one that doesn't depends on the basis.", "CCSD(T)": "On BHandHLYP's determinant of the same state, in x2c-QZVPPall with diffuse s to f functions (on H, x2c-TZVPPall with diffuse s and p). The empty orbitals are cut to the natural ones with fillings over about 10⁻⁴, and MP2 adds the rest. The valence is correlated, with the outer core of groups 1 to 12 and the filled d shell of groups 13 and 14. It isn't extrapolated to a complete basis.", "shared_terms": "Every method's value includes the same spin–orbit shift, from two-component X2C with Boettger's screening, in a split-valence basis, with 30% exact and 70% non-collinear Slater exchange, whose spin part is scaled where a transition metal's spin would otherwise change. In tests that scaling itself lowered a state by up to 0.14 eV (2% of an ionisation energy), and which states had it isn't recorded. The shift can also miss much of a degenerate level's lowering, which matters most in small radicals of heavy metals. Adiabatic values and thresholds are for 0 K, with the same unscaled zero-point energies. Vertical ones have none. An affinity is positive where the anion lies below the neutral."}, "checks_against_measurements": ["On 24 measured vertical ionisation energies of transition metals' compounds (d⁰ and d¹⁰ halides and oxides, metallocenes and two carbonyls), ωB97M-V is off by a mean of 0.22 eV (2.3%), which passes the limit of 5% that was set beforehand, as do its trends. It had no case like this one, so this counts as unchecked.", "On 23 measured adiabatic ionisation energies of transition metals' compounds (small oxides, carbonyls, Cp compounds and three monofluorides), ωB97M-V is off by a mean of 0.22 eV (2.9%), which passes the limit of 5% that was set beforehand, as do its trends. It had no case like this one, so this counts as unchecked.", "On 36 measured adiabatic electron affinities of transition metals' compounds (mostly oxides and carbonyls, with only two halides), ωB97M-V is off by a mean of 0.20 eV (9.8%), which passes the limit of 12% that was set beforehand, as do its trends. It had no case like this one, so this counts as unchecked.", "On 14 measured vertical detachment energies (two thirds of them of metal halides' closed-shell anions), ωB97M-V is off by a mean of 0.13 eV (2.7%), but that is too few to judge. It gave no value for 1 more. Its mean signed error is -2.0%, and its largest is 0.22 eV. Its differences between related molecules are 17% off, and 5 of the 5 that are clearly not zero have the right sign. The other methods' mean errors are PBE0-D3(BJ) 11.1% on 14, r²SCAN-D4 15.0% on 14, B2GP-PLYP-D3(BJ) 5.4% on 14, CCSD(T) 1.2% on 14.", "On 16 measured thresholds of dissociative ionisation (of halomethanes, three hydrides and three carbonyls), ωB97M-V is off by a mean of 0.25 eV (2.1%), which passes the limit of 3% that was set beforehand, as do its trends. It had no case like this one, so this counts as unchecked.", "Vertical affinities and the other thresholds have no check of their own."], "check_of_the_search": "120 of these molecules, of up to 25 atoms, were drawn at random and calculated again from other starts, with twice the search. Of 63 main-group ones, 59 kept their ionisation energies and adiabatic affinity within 0.05 eV (about 0.5% of an ionisation energy), and in 1 a value changed by over 0.2 eV or only one search found the ion. Of 57 with a transition metal, 54 kept their ionisation energies and adiabatic affinity within 0.05 eV (about 0.5% of an ionisation energy), and in none a value changed by over 0.2 eV or only one search found the ion.", "check_in_a_second_code": "Psi4 1.11 repeated ωB97M-V's single points for 56 small molecules drawn at random, from its own first guess and with no search for the electronic state. Of 99 adiabatic ionisation energies and affinities, 88 agree within 0.02 eV (about 0.2% of an ionisation energy, or 1% of an affinity), and 9 differ by over 0.1 eV. In 8 of those Psi4's total energies are the higher, as they would be if it stopped in a higher state. The median difference is 0.3 meV. ", "doubts": ["Some of these results are doubtful; see the notes after them."], "ionisation": {"vertical_ionisation_energy": {"eV": {"ωB97M-V": 8.34, "PBE0-D3(BJ)": 8.11, "r²SCAN-D4": 8.16, "B2GP-PLYP-D3(BJ)": 8.23, "CCSD(T)": 8.14}, "agreement": "They agree on its sign, and span 0.23 eV (3% of ωB97M-V's).", "of_which_eV": {"spin–orbit": 0.09}}, "adiabatic_ionisation_energy": {"eV": {"ωB97M-V": 8.34, "PBE0-D3(BJ)": 8.11, "r²SCAN-D4": 8.16, "B2GP-PLYP-D3(BJ)": 8.24, "CCSD(T)": 8.14}, "agreement": "They agree on its sign, and span 0.23 eV (3% of ωB97M-V's).", "of_which_eV": {"zero-point": 0.0, "spin–orbit": 0.09}}, "the_ion's_relaxation_from_the_neutral's_structure_in_ωB97M-V_eV": 0.0, "the_orbital_that_is_emptied_in_ωB97M-V": {"percent_on": {"Os 6s": 59, "Os 5d": 40}, "rms_radius_Å": 1.6, "without_that_electron_it_is_a": "quintet"}}, "attachment": {"vertical_electron_affinity": {"eV": {"ωB97M-V": 0.74, "PBE0-D3(BJ)": 0.9, "r²SCAN-D4": 1.0, "B2GP-PLYP-D3(BJ)": 0.75, "CCSD(T)": 0.96}, "agreement": "They agree on its sign, and span 0.26 eV (35% of ωB97M-V's).", "of_which_eV": {"spin–orbit": -0.01}}, "adiabatic_electron_affinity": {"eV": {"ωB97M-V": 0.76, "PBE0-D3(BJ)": 0.92, "r²SCAN-D4": 1.02, "B2GP-PLYP-D3(BJ)": 0.76, "CCSD(T)": 0.97}, "agreement": "They agree on its sign, and span 0.26 eV (34% of ωB97M-V's).", "of_which_eV": {"zero-point": 0.01, "spin–orbit": 0.0}}, "anion's_vertical_detachment_energy": {"eV": {"ωB97M-V": 0.75, "PBE0-D3(BJ)": 0.91, "r²SCAN-D4": 1.0, "B2GP-PLYP-D3(BJ)": 0.75, "CCSD(T)": 0.97}, "agreement": "They agree on its sign, and span 0.25 eV (33% of ωB97M-V's).", "of_which_eV": {"spin–orbit": -0.01}}, "the_ion's_relaxation_from_the_neutral's_structure_in_ωB97M-V_eV": 0.0, "the_extra_electron's_orbital_in_the_relaxed_anion_in_ωB97M-V": {"percent_on": {"Os 5d": 98}, "rms_radius_Å": 1.2, "without_that_electron_it_is_a": "quartet"}}, "breaking": {"a_threshold_is": "The least energy that an electron has to bring, for two parts at rest in their lowest forms. An ion can appear later than that, since no barrier or rate of breaking is calculated, and attachment happens only at the molecule's resonances, which aren't calculated either. A negative threshold means that the step gives out energy. To break a bond into neutrals or an ion pair, an electron usually has to excite the molecule first, which can take several eV more than the energy given. Only the breaks that are listed were calculated, and another, such as one within a ligand or the loss of H2 or HX, may need less.", "breaks": [{"parts": [{"species": "Os", "name": "osmium atom", "spins": {"Os": "quintet", "Os⁺": "sextet", "Os⁻": "quartet"}, "in_ωB97M-V_eV": {"adiabatic ionisation energy": 8.54, "adiabatic electron affinity": 0.75}}, {"species": "H", "name": "hydrogen atom", "spins": {"H": "doublet", "H⁺": "singlet", "H⁻": "singlet"}, "in_ωB97M-V_eV": {"adiabatic ionisation energy": 13.45, "adiabatic electron affinity": 0.76}}], "thresholds": [{"bond dissociation energy at 0 K": "OsH → Os + H", "eV": {"ωB97M-V": 2.59, "PBE0-D3(BJ)": 2.64, "r²SCAN-D4": 2.77, "B2GP-PLYP-D3(BJ)": 2.51, "CCSD(T)": 2.49}, "agreement": "They agree on its sign, and span 0.28 eV (11% of ωB97M-V's).", "of_which_eV": {"zero-point": -0.14, "spin–orbit": -0.03}}, {"dissociative ionisation": "e⁻ + OsH → Os⁺ + H + 2 e⁻", "eV": {"ωB97M-V": 11.13, "PBE0-D3(BJ)": 10.82, "r²SCAN-D4": 11.0, "B2GP-PLYP-D3(BJ)": 10.91, "CCSD(T)": 10.83}, "agreement": "They agree on its sign, and span 0.31 eV (3% of ωB97M-V's).", "of_which_eV": {"zero-point": -0.14, "spin–orbit": 0.0}, "dissociation_energy_of_OsH⁺_into_these_in_ωB97M-V_eV": 2.79}, {"dissociative ionisation": "e⁻ + OsH → Os + H⁺ + 2 e⁻", "eV": {"ωB97M-V": 16.04, "PBE0-D3(BJ)": 16.28, "r²SCAN-D4": 16.38, "B2GP-PLYP-D3(BJ)": 16.09, "CCSD(T)": 16.09}, "agreement": "They agree on its sign, and span 0.34 eV (2% of ωB97M-V's).", "of_which_eV": {"zero-point": -0.14, "spin–orbit": -0.03}, "dissociation_energy_of_OsH⁺_into_these_in_ωB97M-V_eV": 7.7}, {"dissociative attachment": "e⁻ + OsH → Os⁻ + H", "eV": {"ωB97M-V": 1.84, "PBE0-D3(BJ)": 1.61, "r²SCAN-D4": 1.6, "B2GP-PLYP-D3(BJ)": 1.62, "CCSD(T)": 1.58}, "agreement": "They agree on its sign, and span 0.26 eV (14% of ωB97M-V's).", "of_which_eV": {"zero-point": -0.14, "spin–orbit": -0.07}, "dissociation_energy_of_OsH⁻_into_these_in_ωB97M-V_eV": 2.6}, {"dissociative attachment": "e⁻ + OsH → Os + H⁻", "eV": {"ωB97M-V": 1.82, "PBE0-D3(BJ)": 2.06, "r²SCAN-D4": 2.09, "B2GP-PLYP-D3(BJ)": 2.0, "CCSD(T)": 1.77}, "agreement": "They agree on its sign, and span 0.32 eV (18% of ωB97M-V's).", "of_which_eV": {"zero-point": -0.14, "spin–orbit": -0.03}, "dissociation_energy_of_OsH⁻_into_these_in_ωB97M-V_eV": 2.58}, {"ion pair": "e⁻ + OsH → Os⁺ + H⁻ + e⁻", "eV": {"ωB97M-V": 10.36, "PBE0-D3(BJ)": 10.24, "r²SCAN-D4": 10.32, "B2GP-PLYP-D3(BJ)": 10.4, "CCSD(T)": 10.11}, "agreement": "They agree on its sign, and span 0.29 eV (3% of ωB97M-V's).", "of_which_eV": {"zero-point": -0.14, "spin–orbit": 0.0}}]}], "notes": ["In ωB97M-V the lowest dissociative ionisation here is e⁻ + OsH → Os⁺ + H + 2 e⁻, at 11.13 eV. It's the lowest in the other methods too.", "In ωB97M-V the lowest dissociative attachment here is e⁻ + OsH → Os + H⁻, at 1.82 eV. Another is lower in PBE0-D3(BJ), r²SCAN-D4, B2GP-PLYP-D3(BJ) and CCSD(T)."]}, "structures": [{"species": "OsH", "spin": "quartet", "⟨S²⟩_in_ωB97M-V": 3.77, "spins_relaxed": ["doublet", "quartet", "sextet"], "starts_relaxed": {"by the learned potential": 26, "by DFT": 9}, "in_ωB97X-D3(BJ)": {"parts": [{"part": "Os", "count": 1, "Hirshfeld_charge_e": 0.06, "Hirshfeld_spin": 3.0}, {"part": "H", "count": 1, "distances_Å": {"Os–H": 1.587}, "Hirshfeld_charge_e": -0.06, "Hirshfeld_spin": 0.01}], "zero_point_energy_eV": 0.139, "harmonic_wavenumbers_cm⁻¹": "2245", "atoms_Å": "Os 0.000 0.000 0.000; H -0.878 -1.301 -0.235"}}, {"species": "OsH⁺", "spin": "quintet", "⟨S²⟩_in_ωB97M-V": 6.01, "spins_relaxed": ["singlet", "triplet", "quintet", "septet"], "starts_relaxed": {"by DFT": 10}, "in_ωB97X-D3(BJ)": {"parts": [{"part": "Os", "count": 1, "Hirshfeld_charge_e": 0.96, "Hirshfeld_spin": 3.99}, {"part": "H", "count": 1, "distances_Å": {"Os–H": 1.59}, "Hirshfeld_charge_e": 0.04, "Hirshfeld_spin": 0.01}], "zero_point_energy_eV": 0.14, "harmonic_wavenumbers_cm⁻¹": "2259", "atoms_Å": "Os 0.000 0.000 0.000; H -0.904 -1.288 -0.225"}}, {"species": "OsH⁻", "spin": "triplet", "⟨S²⟩_in_ωB97M-V": 2.13, "spins_relaxed": ["singlet", "triplet", "quintet"], "electronic_energies_of_other_low_spins_over_this_one_eV": {"quintet": {"ωB97M-V": 0.13, "PBE0-D3(BJ)": 0.16, "r²SCAN-D4": 0.14, "B2GP-PLYP-D3(BJ)": 0.09}, "singlet": {"ωB97M-V": 0.44, "PBE0-D3(BJ)": 0.41, "r²SCAN-D4": 0.27, "B2GP-PLYP-D3(BJ)": 0.28, "note": "This is a mixture of spins (⟨S²⟩ is 1.00 in ωB97M-V), so the pure singlet's gap may differ much. It's probably about twice as large."}}, "starts_relaxed": {"by DFT": 12}, "in_ωB97X-D3(BJ)": {"parts": [{"part": "Os", "count": 1, "Hirshfeld_charge_e": -0.83, "Hirshfeld_spin": 2.02}, {"part": "H", "count": 1, "distances_Å": {"Os–H": 1.606}, "Hirshfeld_charge_e": -0.17, "Hirshfeld_spin": -0.02}], "zero_point_energy_eV": 0.127, "harmonic_wavenumbers_cm⁻¹": "2048", "atoms_Å": "Os 0.000 0.000 0.000; H -0.849 -1.342 -0.244"}}], "notes_on_the_results": {"doubts": ["The quintet of OsH⁻ lies too close to its triplet to be sure of its spin.", "In the reference determinant of CCSD(T), OsH⁻ is a mixture of spins (⟨S²⟩ is 2.25, against 2.00 for a pure triplet), which makes CCSD(T) and B2GP-PLYP-D3(BJ) less sure.", "In the reference determinant of CCSD(T), OsH⁻ at the neutral's structure is a mixture of spins (⟨S²⟩ is 2.24, against 2.00 for a pure triplet), which makes CCSD(T) and B2GP-PLYP-D3(BJ) less sure."]}, "run_times": ["search over shapes, conformers and spins, with the learned potential OrbMol-v2 (2 atoms): 11 s on 4 vCPUs (AMD EPYC).", "ωB97X-D3(BJ) relaxations of a neutral species, with its vibrations, and its single points in four functionals and with spin–orbit coupling, and its ions at that structure, its Hartree–Fock orbitals and its dipole in small fields, in PySCF, 3 runs (1 to 2 atoms): 6 to 273 s each on 4 vCPUs (AMD EPYC).", "CCSD(T) in a quadruple-zeta basis, in PySCF, 9 runs (1 to 2 atoms): 4 to 135 s each on 4 vCPUs (AMD EPYC, Intel Xeon).", "ωB97X-D3(BJ) relaxations of a cation, with its vibrations, and its single points in four functionals and with spin–orbit coupling, in PySCF, 3 runs (1 to 2 atoms): 4 to 89 s each on 4 vCPUs (AMD EPYC).", "ωB97X-D3(BJ) relaxations of an anion, with its vibrations, and its single points in four functionals and with spin–orbit coupling, in PySCF, 3 runs (1 to 2 atoms): 4 to 176 s each on 4 vCPUs (AMD EPYC)."]}